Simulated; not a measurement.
{"formula": "La3Ta2N6", "space_group": "I4/mmm", "property": "phonon-limited electrical resistivity", "method": {"name": "Harmonic phonons and their coupling to the electrons by linear response in PBEsol, with spin–orbit coupling, and then the Boltzmann equation, whose result our own script scales to the converged plasma energy", "program": "dft", "known_error": "In our tests on 16 heavy metals it gave 0.6 to 1.3 times the measured resistivities, and typically 0.85 times."}, "notes": ["The mesh of phonons stands for a supercell 12 Å wide. The electrons' smearing of 0.4 eV, with which the phonons were calculated, can hide a weak charge-density wave. For the sums over the Fermi surface, the phonons and their coupling were interpolated onto a much denser mesh.", "The resistivity that is given without an axis is the inverse of the conductivity's mean over directions, the mean free path is a mean too, and the plasma energy a root mean square.", "In our tests on 19 superconductors, which were without spin–orbit coupling, λ in PBEsol missed the value inferred from experiment by a factor of 1.4 on average.", "It's in PBEsol since we don't run r²SCAN's linear response with spin–orbit coupling."], "caution": "Some of these results are doubtful; see the notes after them.", "structure": {"cell": {"a": 4.07, "c": 20.177}, "sites": [["La", "2a", 0, 0, 0], ["La", "4e", 0, 0, 0.1805], ["Ta", "4e", 0, 0, 0.3988], ["N", "4e", 0, 0, 0.3024], ["N", "8g", 0, 0.5, 0.0861]], "relaxed_in": "r²SCAN", "starting_structure": "a measured one from the Crystallography Open Database"}, "values": {"resistivity_300K_microohm_cm": 77, "resistivity_by_axis_300K_microohm_cm": {"a": 52, "c": 2900}, "resistivity_rise_300K_percent_per_K": 0.39, "resistivity_77K_microohm_cm": 11, "resistivity_of_8nm_wire_along_best_of_three_axes_300K_microohm_cm": 70, "current_weighted_mean_free_path_300K_nm": 5.6, "drude_lifetime_300K_fs": 8.8, "electronic_thermal_conductivity_by_wiedemann_franz_300K_W_per_m_K": 9.5, "plasma_energy_eV": 2.7, "plasma_energy_by_axis_eV": {"a": 3.3, "c": 0.53}, "root_mean_square_fermi_speed_1e6_m_per_s": 0.39, "states_of_both_spins_at_fermi_level_per_eV_per_atom": 0.26, "electron_phonon_coupling_lambda": 0.78, "transport_electron_phonon_coupling": 0.77, "phonon_energy_below_which_half_of_the_transport_coupling_lies_meV": 17, "phonon_energy_below_which_half_of_the_resistivity_at_77K_lies_meV": 12}, "ground_state": {"method": "r²SCAN", "program": "dft", "energy_above_hull_meV_per_atom": 0, "magnetic_order": "none"}, "notes_on_the_results": {"notes": ["Those differ slightly, which adds to the error of any difference between the runs, and can by itself fail a check.", "A separate calculation in r²SCAN, without spin–orbit coupling, gave 51 μΩ cm at 300 K, so either value may be well off.", "The values aren't for the structure given, but for the one to which it relaxes again in PBEsol without spin–orbit coupling, where its volume is 2.2% smaller.", "The density of states is averaged over much less than 0.1 eV, and a mean over that range differs from it.", "In μΩ cm, the resistivity is 1207 times the transport coupling, λ_tr, over the square of the plasma energy in eV, times 0.90 for how fully 300 K excites the phonons, and times 0.66 for the rest: the current favours the states that scatter least, and the bands change within kT of the Fermi level. The rise with temperature and the value at 77 K are by Ziman's formula, which at 77 K lay 10 to 80% above the full Boltzmann equation in our tests.", "The wire is a square one along a, the best of three directions at right angles, whose walls scatter every electron diffusely. Wires in other directions may differ: in our two tests on cubic metals, they gave up to 7% more in NiAl, and about twice as much in ReO₃.", "The mean free path isn't scaled to the converged plasma energy, and its convergence with the mesh for the Fermi surface wasn't checked. With an eighth of the points on the mesh for the Fermi surface, the resistivity comes out within 1%, and the wire's differs by 5%. The density of states on the mesh for the Fermi surface is 4% above the converged one, so λ is probably about as much too high. The figure that is given for the states at the Fermi level is the converged one, and not the mesh's. There were 2 runs, in which the phonons' mesh, the k-points and the Fermi surface's mesh stood for supercells of the following widths. At 12, 36 and 97 Å, the Fermi surface wasn't well resolved, and λ was 0.76. The run at 12, 36 and 146 Å gave this result. The phonons' own mesh wasn't refined. The phonons were calculated directly at none of the wavevectors that would double the primitive cell, so an instability there could be missed."]}, "run_times": {"this_property": ["PBEsol single point, 2 runs (11 atoms): 4 s (64 k-points) and 9 s (576 k-points) on 4 vCPUs (AMD EPYC 9R45).", "PBEsol relaxation, 2 runs (11 atoms): 16 s (243 k-points, 7 steps) and 16 s (576 k-points, 5 steps) on 4 vCPUs (Intel Xeon 6975P-C).", "PBEsol+SOC DFPT electron–phonon coupling with its ground state, Boltzmann resistivity and Eliashberg equations (11 atoms, 243 k-points, 9-point q-mesh, 4,608-point fine k- and q-mesh): 3.7 h on 60 vCPUs (Intel Xeon).", "PBEsol+SOC DFPT electron–phonon coupling with its ground state, Boltzmann resistivity and Eliashberg equations (11 atoms, 243 k-points, 9-point q-mesh, 15,552-point fine k- and q-mesh): 4.5 h on 60 vCPUs (AMD EPYC).", "Together these used 492 vCPU-hours."]}}